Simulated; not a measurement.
{"formula": "MoP2", "space_group": "Cmc2_1", "property": "Seebeck coefficient against doping and temperature", "of": {"carriers": "holes"}, "method": {"name": "Boltzmann equation at a constant relaxation time, on r²SCAN's bands with spin–orbit coupling", "program": "The DFT code and BoltzTraP2 26.3.1", "known_error": "In our tests on six undoped semimetals at 300 K, it had the wrong sign in four, and missed the measured coefficients by 9 to 177 μV/K. In later tests with the DFT code on ScAs and WSi₂, whose bands overlap by over 1 eV, it had the right signs, and missed their small coefficients by up to 7 μV/K. Our only test on a doped crystal whose bands overlap by over 0.1 eV in r²SCAN was Cu₃SbSe₄, which is really a semiconductor, and there it missed measured coefficients by up to 340 μV/K."}, "notes": ["BoltzTraP2 interpolated the bands from 613 k-points that symmetry leaves distinct, and misses further points near the edges by about 3 meV.", "Each mass is that of one parabolic band with as many holes and the same conductivity or Seebeck coefficient. Those are of the holes alone, and count the undoped crystal's own among them.", "The values without an axis are for grains of all orientations side by side.", "While one sign of carrier conducts, the coefficient depends on how the relaxation time changes with energy, and not on its length. The second set of values has scattering in proportion to the density of states, which in doped crystals missed measurements by more, nearly always falling short, and sometimes had the wrong sign. Among undoped semimetals it had the measured sign in CoSi, NbP, NbAs, TaAs and ScAs, but on r²SCAN's bands not in Fe₂VAl.", "Doping only moves the Fermi level in the static crystal's bands, which is crude at 10²¹ per cm³. Phonon drag and polarons are left out, and whether the crystal can be so doped or so heated isn't calculated."], "caution": "Some of these results are doubtful; see the notes after them.", "structure": {"cell": {"a": 3.162, "b": 11.197, "c": 5.001}, "sites": [["Mo", "4a", 0, 0.0934, 0], ["P", "4a", 0, 0.2995, 0.1967], ["P", "4a", 0, 0.4311, 0.8808]], "relaxed_in": "r²SCAN", "starting_structure": "a calculated one from the Materials Project"}, "values": {"net_doping_per_cm3": [1e+18, 1e+19, 1e+20, 1e+21], "seebeck_coefficient_microvolt_per_K": {"300 K": [1, 1, 1, 1], "600 K": [0, 0, 0, 1], "900 K": [-4, -3, -3, 1]}, "seebeck_coefficient_with_scattering_by_density_of_states_microvolt_per_K": {"300 K": [1, 1, 1, 1], "600 K": [-21, -21, -18, -7], "900 K": [-41, -41, -39, -25]}, "seebeck_coefficient_by_axis_microvolt_per_K": {"a": {"300 K": [5, 5, 5, 4], "600 K": [7, 7, 7, 7], "900 K": [6, 6, 6, 8]}, "b": {"300 K": [-14, -14, -14, -14], "600 K": [-27, -27, -28, -28], "900 K": [-38, -38, -38, -37]}, "c": {"300 K": [7, 7, 7, 6], "600 K": [10, 10, 10, 11], "900 K": [10, 10, 11, 14]}}, "conductivity_over_relaxation_time_1e18_per_ohm_m_s": {"300 K": [90, 90, 90, 91], "600 K": [90, 90, 90, 91], "900 K": [92, 92, 92, 92]}, "conductivity_over_relaxation_time_by_axis_1e18_per_ohm_m_s": {"a": {"300 K": [86, 86, 87, 91], "600 K": [86, 86, 87, 91], "900 K": [87, 87, 87, 90]}, "b": {"300 K": [66, 66, 65, 56], "600 K": [67, 67, 66, 57], "900 K": [69, 69, 68, 59]}, "c": {"300 K": [120, 120, 120, 130], "600 K": [120, 120, 120, 130], "900 K": [120, 120, 120, 130]}}, "undoped_seebeck_coefficient_microvolt_per_K": {"300 K": 1, "600 K": 0, "900 K": -4}, "undoped_seebeck_coefficient_with_scattering_by_density_of_states_microvolt_per_K": {"300 K": 1, "600 K": -21, "900 K": -41}, "undoped_seebeck_coefficient_by_axis_microvolt_per_K": {"a": {"300 K": 5, "600 K": 7, "900 K": 6}, "b": {"300 K": -14, "600 K": -27, "900 K": -38}, "c": {"300 K": 7, "600 K": 10, "900 K": 10}}, "undoped_conductivity_over_relaxation_time_1e18_per_ohm_m_s": {"300 K": 90, "600 K": 90, "900 K": 92}, "undoped_conductivity_over_relaxation_time_by_axis_1e18_per_ohm_m_s": {"a": {"300 K": 86, "600 K": 86, "900 K": 87}, "b": {"300 K": 66, "600 K": 67, "900 K": 69}, "c": {"300 K": 120, "600 K": 120, "900 K": 120}}, "undoped_carriers_of_each_sign_per_cm3": {"300 K": 1.2e+21, "600 K": 1.2e+21, "900 K": 1.3e+21}, "fermi_level_below_the_valence_band_top_eV": {"300 K": [0.18, 0.18, 0.18, 0.26], "600 K": [0.17, 0.17, 0.18, 0.26], "900 K": [0.17, 0.17, 0.18, 0.26]}, "conductivity_mass_in_electron_masses": {"300 K": [1.4, 1.4, 1.4, 1.5], "600 K": [1.4, 1.4, 1.5, 1.5], "900 K": [1.5, 1.5, 1.5, 1.5]}, "seebeck_mass_in_electron_masses": {"300 K": [1.8, 1.8, 1.8, 1.6], "600 K": [1.8, 1.8, 1.7, 1.6], "900 K": [1.7, 1.7, 1.7, 1.6]}, "highest_power_factor_over_relaxation_time_1e10_W_per_m_K2_s": {"300 K": 0.015, "600 K": 0.018, "900 K": 0.012}, "doping_at_that_power_factor_per_cm3": {"300 K": 5e+20, "600 K": 1e+21, "900 K": 1e+21}, "seebeck_coefficient_at_that_power_factor_microvolt_per_K": {"300 K": 1, "600 K": 1, "900 K": 1}, "overlap_of_these_bands_eV": 0.66}, "ground_state": {"method": "r²SCAN", "program": "dft", "energy_above_hull_meV_per_atom": 0, "magnetic_order": "none"}, "notes_on_the_results": {"notes": ["The undoped crystal's own electrons and holes change the coefficient by 10 μV/K or more up to 10²¹ per cm³ at 300 K, up to 10²¹ at 600 K and up to 10²¹ at 900 K, and the second set's often at heavier doping and lower temperature too. Those values, of which some even have their sign reversed, hang on the overlap, and on giving electrons and holes the same relaxation time. r²SCAN can close a real gap. HSE06 gives these bands no gap.", "The bands have an overlap of 0.66 eV, against an overlap of 0.62 eV without spin–orbit coupling. A narrow gap or an overlap can change much with the method, and these results with it.", "Within 0.3 eV of their top, the valence bands have maxima at the zone-boundary point k = (0.5, 0.5, 0) (2 valleys). Here k is in the reciprocal axes of the conventional cell. Valleys with a barrier of under 15 meV between them count as one.", "If the real crystal has a gap, even HSE06 may leave it too narrow or closed, since the structure was relaxed without one, which can move the bonds that set it.", "The undoped values hang on the overlap, and the coefficient above all on the assumption that electrons and holes have the same relaxation time.", "The highest power factor is sought among the dopings of 10¹⁷ to 10²¹ per cm³ that give the coefficient the carriers' own sign, and leave the Fermi level within 0.5 eV of the overlap. At 600 and 900 K it is still rising at one of those limits. At 300, 600 and 900 K its coefficient is under 100 μV/K in size, so the carriers' own conduction of heat would leave a poor thermoelectric.", "The remaining notes are on the crystal's structure and ground state.", "Learned potentials relaxed some other structures of this formula and put them higher, and DFT didn't calculate them, so one may still be lower."]}, "run_times": {"this_property": ["r²SCAN+SOC single point with band energies, 3 runs (6 atoms, 600 k-points): from 15 s (bands at 99 k-points) to 26 s (bands at 260 k-points) on 16 vCPUs (AMD EPYC), summing to 59 s.", "BoltzTraP2, band interpolation and Boltzmann transport (6 atoms, 14 bands, 613 irreducible k-points): 13 s on 4 vCPUs (AMD EPYC).", "BoltzTraP2, band interpolation and search for valleys (6 atoms, 14 bands, 613 irreducible k-points): 7 s on 4 vCPUs (AMD EPYC).", "Together these used 17 vCPU-minutes."]}}